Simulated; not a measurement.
{"formula": "Zn2GaF8", "space_group": "P-1", "property": "magnetic moments under pressure", "method": {"name": "r²SCAN+rVV10, from cells of slightly less and more volume with the shape and atoms relaxed, at 0 K", "program": "dft", "known_error": "In our tests of r²SCAN on three strongly magnetic metals, the net moment's fall with pressure was within 12% of the measured one in two of them, but three times too small in YFe₂, and in 29 crystals whose d ln m/d ln V was 1 or more, another meta-GGA found no magnetic order in half, and typically differed by a factor of two in the rest."}, "notes": ["Its molecules, chains or layers are only weakly bound to one another, so the modulus, and any slope per GPa, is rough.", "The remaining notes are on the crystal's structure and ground state.", "Without a U, r²SCAN+rVV10 can turn an insulating oxide or halide with moments into a metal.", "r²SCAN+rVV10 can give a metal moments that are too large, or that the real one lacks, and can choose the wrong order."], "caution": "The crystal's structure or ground state is in some doubt; see the notes after the results.", "values": {"log_moment_slope_with_log_volume": 0.01, "hydrostatic_bulk_modulus_GPa": 36.8}, "structure": {"cell": {"a": 2.99, "b": 4.735, "c": 9.574, "alpha": 99.72, "beta": 90.89, "gamma": 106.35}, "sites": [["Zn", "2i", 0.2761, 0.5217, 0.3532], ["Ga", "1a", 0, 0, 0], ["F", "2i", 0.1162, 0.2489, 0.1769], ["F", "2i", 0.101, 0.2395, 0.6825], ["F", "2i", 0.3578, 0.7062, 0.5679], ["F", "2i", 0.405, 0.7826, 0.0579]], "relaxed_in": "r²SCAN+rVV10", "starting_structure": "a calculated one from the Alexandria database"}, "ground_state": {"method": "r²SCAN+rVV10", "program": "dft", "energy_above_hull_meV_per_atom": 113, "magnetic_order": "ferromagnetic", "kind_of_order_is_decided_in_this_method": false}, "notes_on_the_results": {"notes": ["With 2% less and more volume (steps of 0.02 in ln V), and the shape and atoms relaxed, in the same magnetic order, the pressure changes by +0.82 and −0.65 GPa, which is a bulk modulus of 36.8 GPa. Each 1% of volume changes a by 0.02%, b by 0.71% and c by 0.31%, and the angles too.", "The integral of the spin density's size, which is 0.10 μB per atom, changes by −0.01% when squeezed and by +0.03% when stretched, so d ln m/d ln V is 0.01. The net moment doesn't change.", "The remaining notes are on the crystal's structure and ground state.", "The crystal's relaxation moved far from the starting structure.", "The magnetic order is undecided, since the lowest states are too close to rank with confidence.", "The ground state's Fermi level lies about 0.3 eV below a gap of about 5.5 eV, with 1 hole between them for every 11 atoms."]}, "run_times": {"this_property": ["r²SCAN+rVV10 relaxation in a fixed cell, 11 runs (11 atoms, 800 k-points, spin-polarised): from 34 s (1 step) to 1.8 min (6 steps) on 16 vCPUs (AMD EPYC), summing to 12 min."]}}